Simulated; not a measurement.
{"material": "amorphous SiO₂/largely crystalline HfO₂ with an oxide layer of 75% Sc and 25% In", "family": "dipole layers between amorphous silica and largely crystalline hafnia", "design": {"dopant": "Sc", "codopant": "In", "share": 25}, "added_cations_1e14_per_cm2": {"In": 1.81, "Sc": 5.44}, "method": "Learned potentials made this structure. NEP89 quenched the two films, and PET-MAD relaxed them, and then, with every mass set to 25 u, melted the middle of the stack at 5000 K, held it at 3200 K for 4.5 ps, cooled it to 1400 K in 9 ps and then to 100 K, and relaxed it. r²SCAN at 500 eV (PAW, Γ point, dipole correction) then relaxed it for up to 12 steps, towards 0.12 eV/Å. Atoms tagged 0 stayed where the potentials put them, and those tagged 2 moved as one body. The undoped stacks' and crystalline oxides' values were calculated beforehand in the DFT code, with the same PAW files. A threshold shift is the vacuum step of a blank, which is the same stack with a layer of HfO₂, less this stack's.", "check_against_measurements": "This method missed its check: for six elements, differences between mean shifts were 0.32 V off, where 0.25 was allowed and predicting no change gives 0.44. That supports a large change's direction, and not its size. The other quantities are unchecked. No measured shift was compared for In. Measured with Sc alone, in other stacks: −0.05 V for a whole film of its oxide, with fixed charge taken out (Adachi et al., ECS Transactions 11(4), 157, 2007).", "limits": "There is no silicon channel, gate metal or fixed charge, and the layer was put at the interface by hand. The potentials have no explicit long-range electrostatics. PET-MAD's energies favour large dipoles more than r²SCAN's do, so it probably exaggerates differences between layers. The slab's free faces can set its gap. The melt's height is fixed by an assumed volume for each oxide, which the added thickness mostly repeats.", "note": "This is one small glass. Its step scatters from glass to glass by 0.6 to 1.2 V, depending on the layer, so only the mean of many is a prediction. A state's shares are as the DFT code divides it among the atoms, and another division would give other shares.", "zero_of_the_shifts": "The blank only adds HfO₂ to HfO₂, which should shift nothing, yet its vacuum step lies 0.26 ± 0.05 V from that of the stack with no layer, for an unknown cause. So the zero of these shifts is unsure by about that much, and those from the blank were mostly more negative than the measured ones. This layer's mean shift is negative from the blank and positive from the stack with no layer, so the calculation doesn't show which way it moves a threshold.", "threshold_shift_of_all_cells_V": {"mean": -0.006, "standard_error": 0.071, "cells": 124, "mean_from_the_stack_with_no_layer": 0.261}, "r2SCAN": {"vacuum_step_hafnia_less_silica_eV": -1.672, "slab_gap_eV": 3.714, "highest_filled_state_shares": {"O": 0.94, "Si": 0.03, "Hf": 0.0, "Sc": 0.02, "In": 0.0}, "lowest_empty_state_shares": {"O": 0.51, "Si": 0.06, "Hf": 0.06, "Sc": 0.07, "In": 0.31}, "threshold_shift_V": 0.255, "largest_force_left_eV_per_angstrom": 0.054, "dopants": {"In": {"effective_coordination_number": 5.09, "oxygen_bond_angstrom": 2.173, "share_of_its_oxygens_on_Si": 0.82, "share_of_its_oxygens_on_Hf": 0.36}, "Sc": {"effective_coordination_number": 4.59, "oxygen_bond_angstrom": 2.071, "share_of_its_oxygens_on_Si": 0.69, "share_of_its_oxygens_on_Hf": 0.38}}, "Si_O_Si_bridges": 38, "oxygens_on_one_Si": 20, "O_O_bonds": 0}, "structure_from_the_learned_potentials": {"cell_angstrom": [10.5, 10.5, 29.0], "elements": "O O O O O O Si O O O O O Si Si O O Si O O Si O O Si Si O O O Si O Si Si O O O O O Si O O O Si O O Si Si Si O Si Si Si Si Si O O Si Si O O O O O Si O O Si O O O O O O O Hf O Hf Hf O Hf Hf Hf O Hf O O O O O O O Hf Hf O Hf Hf O O O O Hf O O O Hf O O O O Hf O O O O O Hf O O O Hf Hf Hf O Hf O O O Hf Hf O O O O O O O O O O Hf Hf O O O Hf O Sc O In O Sc Sc O O O In O O Sc Sc O O Sc O O O", "tags": "11011101000011110100001111110101011001101010001011111001111110011000000121112121222212212121211121221121211211122111211112222122112212222121112211111111111111111111", "positions_angstrom": [[9.417, 7.015, 11.296], [10.316, 10.045, 14.258], [5.738, 10.232, 6.427], [1.661, 7.372, 16.221], [2.948, 4.754, 13.392], [4.946, 2.452, 9.76], [6.43, 6.566, 7.656], [1.43, 6.233, 11.823], [1.25, 0.537, 7.54], [0.655, 1.933, 5.42], [3.642, 8.702, 6.866], [6.142, 5.999, 9.177], [4.964, 3.202, 15.792], [4.875, 6.384, 10.191], [10.051, 1.372, 9.237], [5.227, 9.246, 12.402], [0.728, 7.141, 8.056], [0.453, 0.996, 12.199], [9.621, 7.134, 5.51], [8.644, 1.46, 8.395], [10.139, 5.967, 7.814], [3.02, 0.403, 5.747], [2.271, 3.891, 14.615], [8.98, 0.285, 14.993], [8.372, 6.508, 16.154], [6.295, 0.929, 11.361], [6.789, 8.187, 14.165], [2.396, 4.965, 11.817], [0.461, 9.756, 5.315], [5.219, 8.439, 13.805], [0.999, 1.764, 8.577], [3.742, 5.287, 10.888], [2.16, 6.698, 7.404], [0.944, 7.448, 9.624], [6.602, 3.472, 11.713], [4.944, 6.432, 6.941], [1.363, 0.512, 5.924], [7.618, 2.309, 9.405], [9.276, 1.312, 16.249], [7.773, 0.113, 8.169], [3.791, 1.307, 9.587], [8.379, 9.39, 5.998], [4.642, 4.262, 16.953], [7.14, 9.61, 7.055], [4.124, 10.233, 6.805], [3.674, 7.267, 7.576], [6.884, 9.754, 17.829], [10.28, 2.947, 6.405], [0.472, 7.397, 11.18], [8.737, 5.799, 14.691], [10.318, 9.996, 12.553], [6.418, 2.353, 10.532], [1.565, 3.554, 11.608], [0.056, 8.493, 7.461], [9.87, 8.713, 6.008], [4.928, 0.3, 12.011], [3.811, 0.295, 10.834], [0.804, 8.826, 11.959], [3.45, 2.907, 15.122], [10.289, 7.192, 17.909], [9.506, 3.19, 12.383], [9.252, 5.818, 6.458], [8.962, 2.128, 6.943], [5.77, 6.74, 11.523], [0.479, 2.622, 12.465], [9.746, 4.379, 5.814], [3.961, 7.389, 9.171], [6.796, 8.162, 7.719], [7.65, 5.815, 6.863], [4.055, 0.388, 8.298], [0.745, 3.134, 7.72], [2.295, 1.947, 9.498], [5.243, 6.733, 22.155], [0.479, 2.076, 17.878], [5.275, 0.584, 18.302], [8.691, 5.799, 18.425], [5.242, 2.849, 23.628], [6.91, 8.518, 19.644], [3.492, 4.145, 23.258], [1.773, 0.441, 17.999], [1.743, 2.85, 23.631], [6.994, 9.396, 23.256], [10.493, 0.366, 21.87], [6.992, 2.895, 21.674], [5.241, 1.63, 16.223], [5.245, 8.101, 23.626], [5.242, 0.041, 23.68], [10.455, 9.869, 17.945], [3.491, 2.894, 21.674], [1.488, 5.944, 17.811], [3.493, 9.396, 23.256], [8.674, 9.555, 19.712], [6.99, 4.145, 23.258], [0.09, 3.182, 19.538], [5.189, 9.603, 19.799], [8.782, 4.284, 19.858], [3.493, 0.367, 21.867], [7.012, 1.759, 18.194], [8.741, 6.731, 22.156], [10.496, 8.146, 21.67], [1.704, 1.86, 20.089], [8.988, 1.728, 19.819], [10.493, 9.393, 23.257], [10.27, 4.603, 17.828], [3.494, 5.618, 21.869], [9.011, 4.206, 14.962], [5.272, 1.763, 20.027], [1.742, 6.731, 22.154], [8.817, 9.51, 12.214], [1.592, 4.576, 15.922], [3.408, 6.71, 18.077], [8.743, 8.1, 23.627], [8.742, 0.042, 23.685], [6.975, 3.23, 19.555], [1.963, 4.321, 19.119], [8.581, 9.44, 15.871], [10.494, 2.893, 21.676], [8.683, 0.467, 18.18], [0.008, 8.475, 19.548], [3.468, 3.059, 19.605], [1.837, 9.534, 19.595], [5.244, 1.482, 22.156], [3.494, 8.145, 21.672], [1.742, 5.291, 23.682], [5.242, 5.291, 23.683], [5.383, 5.798, 18.112], [1.743, 1.481, 22.158], [8.744, 2.851, 23.631], [5.335, 7.045, 16.456], [5.127, 4.277, 19.618], [8.739, 5.291, 23.684], [6.991, 5.617, 21.869], [1.59, 7.002, 19.849], [6.996, 8.146, 21.671], [1.742, 8.1, 23.625], [6.995, 0.369, 21.868], [1.744, 0.041, 23.684], [3.487, 8.292, 19.515], [10.492, 4.145, 23.26], [3.481, 1.63, 18.195], [5.233, 7.02, 19.957], [8.819, 7.016, 20.062], [8.745, 1.483, 22.159], [10.49, 5.618, 21.87], [7.816, 3.073, 13.356], [9.884, 6.878, 14.256], [5.512, 5.414, 13.216], [1.068, 2.887, 14.06], [10.324, 8.099, 15.755], [3.727, 0.734, 15.086], [2.072, 0.269, 16.081], [4.542, 9.347, 15.005], [5.903, 3.783, 14.574], [10.359, 3.164, 16.151], [7.092, 7.162, 18.194], [8.107, 1.185, 14.005], [3.593, 7.962, 16.231], [7.023, 8.116, 16.267], [7.092, 4.616, 18.021], [4.31, 1.069, 13.261], [7.931, 7.724, 12.288], [3.744, 9.433, 17.748], [7.634, 5.75, 13.475], [4.374, 7.057, 13.915]]}, "structure_after_r2SCAN": {"cell_angstrom": [10.5, 10.5, 29.0], "elements": "O O O O O O Si O O O O O Si Si O O Si O O Si O O Si Si O O O Si O Si Si O O O O O Si O O O Si O O Si Si Si O Si Si Si Si Si O O Si Si O O O O O Si O O Si O O O O O O O Hf O Hf Hf O Hf Hf Hf O Hf O O O O O O O Hf Hf O Hf Hf O O O O Hf O O O Hf O O O O Hf O O O O O Hf O O O Hf Hf Hf O Hf O O O Hf Hf O O O O O O O O O O Hf Hf O O O Hf O Sc O In O Sc Sc O O O In O O Sc Sc O O Sc O O O", "tags": "11011101000011110100001111110101011001101010001011111001111110011000000121112121222212212121211121221121211211122111211112222122112212222121112211111111111111111111", "positions_angstrom": [[9.544, 7.06, 11.273], [10.486, 10.188, 14.03], [5.738, 10.232, 6.427], [1.9, 7.493, 15.966], [3.158, 4.804, 13.258], [4.965, 2.533, 9.672], [6.43, 6.566, 7.656], [1.583, 6.317, 11.8], [1.25, 0.537, 7.54], [0.655, 1.933, 5.42], [3.642, 8.702, 6.866], [6.142, 5.999, 9.177], [5.154, 3.305, 15.648], [4.919, 6.45, 10.164], [10.052, 1.356, 9.234], [5.35, 9.346, 12.22], [0.728, 7.141, 8.056], [0.632, 1.096, 11.989], [9.621, 7.134, 5.51], [8.644, 1.46, 8.395], [10.139, 5.967, 7.814], [3.02, 0.403, 5.747], [2.471, 3.949, 14.466], [9.151, 0.396, 14.771], [8.565, 6.644, 15.93], [6.384, 1.026, 11.217], [6.981, 8.298, 13.925], [2.53, 5.041, 11.726], [0.461, 9.756, 5.315], [5.403, 8.544, 13.614], [0.999, 1.764, 8.577], [3.866, 5.32, 10.814], [2.16, 6.698, 7.404], [1.014, 7.467, 9.594], [6.655, 3.584, 11.605], [4.944, 6.432, 6.941], [1.363, 0.512, 5.924], [7.645, 2.401, 9.316], [9.47, 1.434, 16.006], [7.773, 0.113, 8.169], [3.811, 1.378, 9.536], [8.379, 9.39, 5.998], [4.821, 4.317, 16.853], [7.14, 9.61, 7.055], [4.124, 10.233, 6.805], [3.674, 7.267, 7.576], [7.126, 9.931, 17.575], [10.28, 2.947, 6.405], [0.593, 7.446, 11.152], [8.922, 5.917, 14.482], [10.47, 10.111, 12.345], [6.446, 2.465, 10.427], [1.704, 3.653, 11.469], [0.056, 8.493, 7.461], [9.87, 8.713, 6.008], [5.042, 0.408, 11.897], [3.847, 0.413, 10.814], [0.955, 8.901, 11.845], [3.64, 2.977, 15.003], [10.516, 7.375, 17.629], [9.659, 3.26, 12.24], [9.252, 5.818, 6.458], [8.962, 2.128, 6.943], [5.844, 6.871, 11.451], [0.637, 2.705, 12.308], [9.746, 4.379, 5.814], [3.961, 7.389, 9.171], [6.796, 8.162, 7.719], [7.65, 5.815, 6.863], [4.055, 0.388, 8.298], [0.745, 3.134, 7.72], [2.31, 1.989, 9.458], [5.504, 6.954, 21.876], [0.668, 2.239, 17.635], [5.524, 0.754, 18.049], [8.924, 5.984, 18.154], [5.503, 3.07, 23.349], [7.146, 8.718, 19.376], [3.754, 4.366, 22.979], [1.982, 0.623, 17.764], [2.004, 3.071, 23.351], [7.255, 9.618, 22.976], [10.754, 0.588, 21.59], [7.254, 3.117, 21.394], [5.5, 1.743, 16.032], [5.506, 8.323, 23.347], [5.504, 0.263, 23.401], [10.678, 10.042, 17.702], [3.752, 3.116, 21.394], [1.718, 6.118, 17.567], [3.754, 9.617, 22.976], [8.91, 9.751, 19.466], [7.252, 4.367, 22.979], [0.341, 3.386, 19.282], [5.428, 9.798, 19.56], [9.026, 4.483, 19.596], [3.754, 0.589, 21.587], [7.268, 1.94, 17.95], [9.002, 6.953, 21.877], [10.757, 8.367, 21.39], [1.964, 2.064, 19.811], [9.234, 1.929, 19.584], [10.754, 9.614, 22.978], [10.503, 4.782, 17.579], [3.755, 5.839, 21.59], [9.157, 4.316, 14.763], [5.517, 1.966, 19.747], [2.003, 6.953, 21.874], [8.973, 9.643, 11.978], [1.803, 4.691, 15.731], [3.655, 6.861, 17.815], [9.004, 8.322, 23.348], [9.004, 0.264, 23.406], [7.226, 3.42, 19.295], [2.202, 4.504, 18.869], [8.795, 9.532, 15.624], [10.755, 3.114, 21.397], [8.923, 0.659, 17.955], [0.241, 8.66, 19.274], [3.731, 3.252, 19.307], [2.087, 9.718, 19.326], [5.505, 1.704, 21.876], [3.755, 8.366, 21.392], [2.004, 5.512, 23.402], [5.504, 5.513, 23.403], [5.622, 5.954, 17.899], [2.004, 1.703, 21.878], [9.005, 3.072, 23.352], [5.595, 7.081, 16.187], [5.391, 4.479, 19.427], [9.0, 5.512, 23.405], [7.252, 5.839, 21.589], [1.835, 7.196, 19.567], [7.258, 8.367, 21.391], [2.003, 8.321, 23.346], [7.256, 0.591, 21.589], [2.005, 0.262, 23.404], [3.737, 8.486, 19.225], [10.753, 4.367, 22.981], [3.714, 1.774, 17.932], [5.481, 7.223, 19.689], [9.081, 7.217, 19.786], [9.006, 1.704, 21.88], [10.752, 5.839, 21.591], [7.962, 3.173, 13.193], [10.135, 6.93, 14.079], [5.666, 5.505, 13.093], [1.249, 2.969, 13.9], [10.556, 8.215, 15.511], [3.949, 0.812, 14.972], [2.241, 0.387, 15.857], [4.827, 9.463, 14.851], [6.076, 3.917, 14.444], [10.537, 3.305, 15.917], [7.316, 7.339, 17.951], [8.227, 1.277, 13.814], [3.844, 8.009, 15.955], [7.223, 8.262, 16.039], [7.325, 4.789, 17.76], [4.512, 1.194, 13.169], [8.011, 7.879, 12.069], [4.029, 9.566, 17.465], [7.794, 5.882, 13.298], [4.519, 7.191, 13.794]]}, "run_times": ["melt and quench of 2 cells with the learned potential PET-MAD, 64 runs (164 atoms): 2,433 to 5,319 s each on 4 vCPUs (AMD EPYC, Intel Xeon).", "r²SCAN relaxation, 126 runs (164 atoms): 102 to 1,076 s each on 16 vCPUs (AMD EPYC, Intel Xeon).", "HSE06 single point, 4 runs (164 atoms): 652 to 1,494 s each on 16 vCPUs (AMD EPYC, Intel Xeon)."]}